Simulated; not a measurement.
{"formula": "Er2Cu(SO4)2(TeO3)2", "space_group": "P-1", "property": "dielectric response", "method": {"name": "r²SCAN finite displacements for the vibrations and the Born charges, by forces and Berry phases, and HSE06 perturbation theory for the electronic permittivity, at 0 K, in its magnetic order", "program": "our DFT code", "known_error": "In our tests of this method on magnetic insulators in which HSE06 gave a value, most of them with a U, the electronic permittivity was typically 5% from the measured one (12 crystals, whose mean errors reached 10%), and the static one typically 7% (15, many measured at room temperature, whose mean errors reached 21%), but no tested crystal had 4f in the core."}, "notes": ["Perturbation theory here doesn't take r²SCAN with spin, so the electronic permittivity is HSE06's, on the same structure.", "The indices and the reflectance, at normal incidence, hold well below the gap and above the vibrations, and the polarisability is by Clausius and Mossotti's relation. A single permittivity is a mean over directions, and the single index and the reflectance follow from the mean electronic permittivity. The principal indices are listed lowest first, and the birefringence is their spread.", "Tensors have x along a and y in the plane of a and b, and a Born tensor is that of the atom at its site's listed position, with a row for each direction of the field. An element's sites are numbered in the structure's order.", "The listed frequencies are harmonic, at Γ and transverse, with each degenerate set given once. Stability away from Γ wasn't calculated.", "The values leave out spin–orbit coupling.", "The remaining notes are on the crystal's structure and ground state.", "Er is calculated as trivalent, with its 4f electrons held in the core, so their moment and levels are left out. Its PAW file is pslibrary's, regenerated with an added f projector that was set by agreement with VASP.", "The ground state's values with spin–orbit coupling are our DFT code's without it, plus the changes that VASP finds in r²SCAN, since our DFT code can't add it with our PAW files that hold 4f electrons in the core.", "r²SCAN can choose the wrong magnetic order, or give one to a crystal that really has none."], "caution": "The crystal's structure or ground state is in some doubt; see the notes after the results.", "structure": {"cell": {"a": 5.139, "b": 7.79, "c": 8.068, "alpha": 62.44, "beta": 74.02, "gamma": 85.17}, "sites": [["Er", "2i", 0.0657, 0.2506, 0.5212], ["Cu", "1a", 0, 0, 0], ["Te", "2i", 0.4931, 0.726, 0.1545], ["S", "2i", 0.2581, 0.7466, 0.749], ["O", "2i", 0.1431, 0.7424, 0.9377], ["O", "2i", 0.1481, 0.5843, 0.7364], ["O", "2i", 0.176, 0.9226, 0.5923], ["O", "2i", 0.2517, 0.9275, 0.1588], ["O", "2i", 0.2507, 0.5581, 0.3902], ["O", "2i", 0.2709, 0.1874, 0.7534], ["O", "2i", 0.4446, 0.2603, 0.289]], "relaxed_in": "r²SCAN", "starting_structure": "a measured one from the Crystallography Open Database"}, "values": {"static_permittivity": 9.33, "electronic_permittivity": 3.32, "ionic_permittivity": 6.01, "refractive_index": 1.82, "principal_refractive_indices": [1.751, 1.844, 1.869], "birefringence": 0.117, "reflectance_below_the_gap": 0.085, "electronic_polarisability_Å3_per_formula_unit": 28.6, "static_permittivity_tensor": [[10.2, 0.32, 0.23], [0.32, 8.98, -0.87], [0.23, -0.87, 8.8]], "electronic_permittivity_tensor": [[3.49, 0.01, 0.02], [0.01, 3.2, -0.16], [0.02, -0.16, 3.27]], "born_charges_e": [{"site": "Er", "mean": 4.14, "tensor": [[4.27, -0.16, 0.15], [0.15, 3.81, 0.2], [0, 0, 4.34]]}, {"site": "Cu", "mean": 1.98, "tensor": [[2.36, 0, -0.2], [-0.19, 1.72, -0.44], [-0.06, 0.02, 1.86]]}, {"site": "Te", "mean": 3.78, "tensor": [[4.48, 0.02, -0.05], [0.13, 3.56, -0.69], [0.11, -0.94, 3.29]]}, {"site": "S", "mean": 3.81, "tensor": [[3.55, -0.06, 0.44], [-0.23, 3.99, 0.64], [-0.12, 0.46, 3.88]]}, {"site": "O1", "mean": -1.68, "tensor": [[-1.3, -0.01, -0.22], [0.08, -1.57, -0.93], [-0.04, -0.84, -2.17]]}, {"site": "O2", "mean": -1.73, "tensor": [[-1.64, -0.17, -0.51], [-0.28, -2.25, -0.11], [-0.44, -0.02, -1.29]]}, {"site": "O3", "mean": -1.75, "tensor": [[-1.43, 0.23, -0.7], [0.3, -2.12, 0.43], [-0.59, 0.38, -1.71]]}, {"site": "O4", "mean": -1.86, "tensor": [[-2.13, 0.73, 0.26], [0.46, -1.74, 0.23], [-0.15, 0.73, -1.7]]}, {"site": "O5", "mean": -2.01, "tensor": [[-1.7, 0.09, 0.89], [-0.4, -1.96, 0.87], [0.99, 0.5, -2.36]]}, {"site": "O6", "mean": -1.98, "tensor": [[-2.79, -1.07, -0.76], [-0.59, -1.34, -0.1], [-0.34, -0.03, -1.81]]}, {"site": "O7", "mean": -1.71, "tensor": [[-2.48, 0.38, 0.59], [0.49, -1.24, -0.32], [0.61, -0.24, -1.41]]}], "infrared_active_frequencies_cm-1": [95, 102, 125, 138, 159, 165, 179, 188, 192, 209, 212, 227, 255, 285, 318, 395, 398, 445, 492, 498, 577, 598, 613, 660, 693, 751, 994, 1054, 1125, 1187], "permittivity_that_each_adds": [0.18, 0.09, 0.58, 0.51, 0.71, 0.46, 0.26, 0.33, 0.06, 0.29, 0.37, 0.15, 0.13, 0.29, 0.28, 0.07, 0.01, 0.15, 0.04, 0.13, 0.03, 0.08, 0.24, 0.1, 0.14, 0.05, 0.02, 0.07, 0.09, 0.1], "other_optical_frequencies_cm-1": [75, 92, 106, 117, 131, 138, 152, 168, 173, 192, 198, 214, 231, 272, 331, 371, 430, 437, 462, 497, 592, 598, 625, 661, 705, 770, 1010, 1086, 1116, 1179], "highest_polar_longitudinal_frequency_cm-1": 1252}, "ground_state": {"method": "r²SCAN", "program": "our DFT code", "energy_above_hull_meV_per_atom": 0, "magnetic_order_without_4f_moments": "antiferromagnetic"}, "notes_on_the_results": {"notes": ["Of the 6.01 that the ions add to the mean permittivity, 0.71 comes from the vibration at 159 cm⁻¹ (kinetic energy 64% O and 20% Er), 0.58 from that at 125 cm⁻¹ (34% O, 27% Er, 14% Te, 13% Cu and 12% S) and 0.51 from that at 138 cm⁻¹ (35% O, 28% Cu and 25% Er). The lowest vibration that adds 0.1 or more is at 95 cm⁻¹ (26% Er, 25% O, 22% Te and 19% Cu), and adds 0.18. The polar vibrations' mean frequency, weighted by what each adds and taken over inverse squares, is 180 cm⁻¹.", "The lowest optical vibration's kinetic energy is 47% O, 36% Er and 12% Te, and the highest one's 55% O and 44% S.", "The structure's symmetry forbids piezoelectricity.", "For comparison, the crystal was relaxed again and calculated wholly in PBEsol, with a U of 7 eV on Cu. Its volume there is 1.7% smaller. Its gap on the k-mesh is then 2.26 eV. That gives a mean electronic permittivity of 3.86 and a static one of 11.0, with the lowest vibration at 80 cm⁻¹. That relaxation, and any run in PBEsol with phonons or Berry phases, count in this record's times, but not in its values.", "The remaining notes are on the crystal's structure and ground state.", "Without a U, the gap in r²SCAN of a compound with moments on an open d shell can be several times too narrow."]}, "run_times": {"this_property": ["Our DFT code, r²SCAN finite-difference Γ-point phonons with their ground state (42 atoms, 36 k-points, spin-polarised): 3.6 h on 16 vCPUs (AMD EPYC).", "Our DFT code, r²SCAN single point with Berry-phase polarisation, 64 runs (42 atoms, 48 k-points, spin-polarised): 36 to 80 s each on 16 vCPUs, summing to 73 min.", "Our DFT code, HSE06 single point (42 atoms, 12 k-points, spin-polarised): 21 min on 16 vCPUs (AMD EPYC).", "Our DFT code, HSE06 DFPT permittivity and Born charges with their ground state (42 atoms, 12 k-points, spin-polarised): 39 min on 32 vCPUs (AMD EPYC).", "Our DFT code, PBEsol+U single point, 3 runs (42 atoms, spin-polarised): from 28 s (3×3×3 k-mesh) to 65 s (100 k-points) on 16 vCPUs (AMD EPYC), summing to 2.2 min.", "Our DFT code, PBEsol+U search for the lowest filling of the orbitals (42 atoms, 8 k-points, spin-polarised, light settings): 55 s on 4 vCPUs (AMD EPYC).", "Our DFT code, PBEsol+U relaxation (42 atoms, 3×3×3 k-mesh, spin-polarised, 10 steps): 5.5 min on 16 vCPUs (AMD EPYC).", "Our DFT code, PBEsol+U single point with band energies, 2 runs (42 atoms, 100 k-points, spin-polarised): 2.5 min (bands at 60 k-points) and 3.2 min (bands at 98 k-points) on 16 vCPUs (AMD EPYC).", "Our DFT code, PBEsol+U DFPT Γ-point phonons, permittivity and Born charges with their ground state (42 atoms, 36 k-points, 4×4×4 k-mesh for the field's response in a reduced basis, spin-polarised): 2.2 h on 32 vCPUs (AMD EPYC).", "Together these used 175 vCPU-hours."]}}